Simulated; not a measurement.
{"formula": "LaYPS", "space_group": "R3m", "property": "Bader charges", "method": {"name": "r²SCAN, with Bader's analysis of the density", "program": "our DFT code", "known_error": "In our tests on over 100 crystals, our DFT code's and VASP's mean charges of an element differed by 0.01 e in the median, and by about 0.3 e at most, in perchlorates, where our DFT code's match a calculation with all the electrons."}, "notes": ["A Bader charge is not an oxidation state: in a salt it's usually smaller, and in an alloy it also counts how the atoms share the space.", "Our own script averages the atoms' charges, and gives any maximum of the density on a bond between two like atoms of a non-metal or metalloid to those atoms.", "Electrons between the atoms, as in an electride, count as an atom's unless the density has a maximum there."], "values": {"mean_charges_e": {"La": 1.62, "Y": 1.84, "P": -1.92, "S": -1.54}, "mean_basin_volumes_Å3": {"La": 22.2, "Y": 15.5, "P": 30.7, "S": 28.9}}, "structure": {"cell": {"a": 4.087, "c": 20.172}, "sites": [["La", "3a", 0, 0, 0], ["Y", "3a", 0, 0, 0.4951], ["P", "3a", 0, 0, 0.7529], ["S", "3a", 0, 0, 0.2418]], "relaxed_in": "r²SCAN", "starting_structure": "a calculated one from the Alexandria database"}, "ground_state": {"method": "r²SCAN", "program": "our DFT code", "energy_above_hull_meV_per_atom": 24, "magnetic_order": "none"}, "run_times": {"this_property": ["Our DFT code, r²SCAN single point with Bader charges (4 atoms, 2,048 k-points): 25 s on 4 vCPUs (AMD EPYC)."]}}